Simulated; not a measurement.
{"formula": "LaPt2Al4", "space_group": "Pnma", "property": "relaxed structure and formation energy", "method": {"name": "r²SCAN", "program": "dft", "known_error": "On alloys and other crystals with few anions or none in our tests, it missed measured formation enthalpies by 0.05 eV per atom and volumes by 1.5% on average. Its competing phases and elements may have used any of our builds. Put on one zero, their energies agreed within 0.13 meV per atom in nine of ten, but about one magnetic run in fifty ended in another state."}, "notes": ["A learned potential took the relaxation's first steps, and DFT finished it. No distortion of lower symmetry was looked for, except any that an order of spins or orbitals brings, so the crystal may be unstable against one.", "The values with spin–orbit coupling rest on a further run, with no atom moved. All the others leave it out.", "The hull is built from a list of measured and predicted phases of these elements, in the same method. Most of those were relaxed by a learned potential and then loosely by DFT, which in a few left the potential's cell as it was.", "In our tests the cohesive energies of 22 transition metals missed by 0.4 eV per atom on average, and a compound carries its elements' errors in proportion.", "The states at the Fermi level are averaged over about 0.1 eV.", "A label such as Pt1 counts that element's sites, in the structure's order.", "The formation energy is relative to double hcp La, fcc Pt and fcc Al.", "Our list of phases has no other structure of this formula, so none was compared."], "structure": {"cell": {"a": 17.334, "b": 4.229, "c": 7.157}, "sites": [["La", "4c", 0.1157, 0.25, 0.0133], ["Pt", "4c", 0.2346, 0.25, 0.5461], ["Pt", "4c", 0.4622, 0.25, 0.8294], ["Al", "4c", 0.0948, 0.25, 0.4969], ["Al", "4c", 0.2968, 0.25, 0.2325], ["Al", "4c", 0.3105, 0.25, 0.8484], ["Al", "4c", 0.4584, 0.25, 0.2111]], "relaxed_in": "r²SCAN", "before_relaxation": {"source": "a guess, made by putting other elements into another crystal's structure, and relaxing or resizing it with learned potentials", "space_group": "Pnma", "cell": {"a": 17.399, "b": 4.255, "c": 7.101}, "sites": [["La", "4c", 0.1161, 0.25, 0.0105], ["Pt", "4c", 0.2347, 0.25, 0.5474], ["Pt", "4c", 0.4617, 0.25, 0.83], ["Al", "4c", 0.0951, 0.25, 0.4985], ["Al", "4c", 0.2969, 0.25, 0.2325], ["Al", "4c", 0.3116, 0.25, 0.849], ["Al", "4c", 0.4597, 0.25, 0.209]]}}, "values": {"formation_energy_eV_per_atom": -1.051, "energy_above_hull_meV_per_atom": 0, "cohesive_energy_eV_per_atom": 5.29, "band_gap_eV": 0.0, "states_at_fermi_level_per_eV_per_atom": 0.35, "unenhanced_sommerfeld_coefficient_mJ_per_K2_per_mol_of_atoms": 0.82, "density_g_per_cm3": 8.06, "volume_Å3_per_atom": 18.74, "magnetic_order": "none", "formation_energy_with_spin_orbit_eV_per_atom": -1.043, "band_gap_with_spin_orbit_eV": 0.0, "states_at_fermi_level_with_spin_orbit_per_eV_per_atom": 0.34, "dimensions_of_bonding": 3, "is_polar": false, "nearest_neighbours_Å": {"Pt–Al": 2.45, "La–Al": 3.29}, "neighbours": {"La": "11 Al at 3.29 to 3.71 Å and 5 Pt (2 at 3.35, 2 at 3.38 and 1 at 3.62 Å)", "Pt1": "7 Al at 2.45 to 2.66 Å and 2 La at 3.35 Å", "Pt2": "7 Al at 2.54 to 2.73 Å, 3 La (2 at 3.38 and 1 at 3.62 Å) and 2 Pt at 3.49 Å", "Al1": "4 Pt (1 at 2.45, 1 at 2.61 and 2 at 2.62 Å), 5 Al (2 at 2.77, 1 at 2.79 and 2 at 2.88 Å) and 2 La at 3.48 and 3.71 Å [2 more Al at 3.29 Å]", "Al2": "3 Pt (1 at 2.49 and 2 at 2.56 Å), 4 Al (1 at 2.76, 1 at 2.81 and 2 at 2.94 Å) and 3 La (2 at 3.29 and 1 at 3.51 Å) [2 more Al at 3.29 Å]", "Al3": "4 Pt (1 at 2.53, 1 at 2.63 and 2 at 2.66 Å), 5 Al (1 at 2.76, 2 at 2.88 and 2 at 2.94 Å) and 3 La (2 at 3.44 and 1 at 3.58 Å)", "Al4": "3 Pt (2 at 2.54 and 1 at 2.73 Å), 4 Al (2 at 2.77, 1 at 2.79 and 1 at 2.81 Å) and 3 La (2 at 3.29 and 1 at 3.37 Å)"}, "lowest_mixture_of_other_formulas": [{"formula": "LaPt3Al5", "space_group": "Pnma", "share_of_atoms": 0.643, "formation_energy_eV_per_atom": -1.117, "structure_is_by_analogy": true}, {"formula": "LaPtAl3", "space_group": "I4mm", "share_of_atoms": 0.357, "formation_energy_eV_per_atom": -0.922, "structure_is_from": "Alexandria"}], "energy_above_that_mixture_meV_per_atom": -3}, "notes_on_the_results": {"notes": ["The relaxed crystal is itself among the listed phases, one built by analogy with a form of AcPt₂Al₄.", "No lower state came from starting with parallel spins."]}, "run_times": {"relaxation_and_ground_state": ["The learned potential PET-MAD, first guess at the structure, which DFT may not use (28 atoms): 10 s on 4 vCPUs (Intel Xeon).", "r²SCAN single point (28 atoms, 16 k-points, spin-polarised): 35 s on 4 vCPUs (AMD EPYC).", "r²SCAN single point, 4 runs (28 atoms): from 10 s (70 k-points, light settings) to 22 s (70 k-points, spin-polarised, light settings) on 16 vCPUs (AMD EPYC), summing to 69 s.", "r²SCAN relaxation (28 atoms, 84 k-points, 6 steps): 26 s on 16 vCPUs (AMD EPYC).", "r²SCAN single point with band energies (28 atoms, 100 k-points, bands at 118 k-points): 38 s on 16 vCPUs (AMD EPYC).", "r²SCAN single point with density of states (28 atoms, 32 k-points, 256-point k-mesh for the density of states): 21 s on 16 vCPUs (AMD EPYC).", "r²SCAN+SOC single point with density of states (28 atoms, 32 k-points, 256-point k-mesh for the density of states): 89 s on 16 vCPUs (AMD EPYC).", "Together these used 68 vCPU-minutes."]}}